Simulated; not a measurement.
{"formula": "Ge5AsTe4", "space_group": "I4/mmm", "property": "surface energy and work function", "of": {"face": "(1 0 3)", "termination": "half a plane of Ge, with Te at 0.37 Å and Ge at 0.89 Å beneath it as cut"}, "method": {"name": "r²SCAN+rVV10 on a slab", "program": "dft", "known_error": "In our r²SCAN tests, work functions were 0.2 eV too low on average and up to 0.7 (37 faces of 16 crystals), and five elements' mean surface energies within 21% of measurement; compounds' are untested."}, "notes": ["The surface stress is rough: in our test on one face of a metal, it went from 0.8 to 1.9 N/m with the mesh and the thickness.", "The cut leaves half of one plane on each side, and a face that ends in a whole plane can have very different values.", "The cut breaks 16.8 Ge–Te (2.90 to 3.28 Å) and 3.1 Ge–As (2.90 Å) bonds per nm², for the two new faces together.", "The slab is bare and stoichiometric. A learned potential (PET-OMat) chose its cut and starting positions, from which r²SCAN+rVV10 relaxed it, with its middle held. A reconstruction may have been missed, and no other thickness was tried.", "The values leave out spin–orbit coupling."], "caution": "Some of these results are doubtful; see the notes after them.", "structure": {"cell": {"a": 4.096, "c": 29.523}, "sites": [["Ge", "2a", 0, 0, 0], ["Ge", "4e", 0, 0, 0.2038], ["Ge", "4e", 0, 0, 0.4121], ["As", "2b", 0, 0, 0.5], ["Te", "4e", 0, 0, 0.0991], ["Te", "4e", 0, 0, 0.3009]], "relaxed_in": "r²SCAN+rVV10", "starting_structure": "a calculated one from the Alexandria database", "slab": {"atoms": 60, "thickness_A": 11.3, "surface_cell": {"a": 8.19, "b": 16.12, "gamma": 97.3}}}, "values": {"surface_energy_J_per_m2": 0.36, "work_function_eV": 4.77, "tensile_surface_stress_averaged_over_directions_N_per_m": 1.1, "outer_atoms_move_out_from_slab_middle_A": {"Ge": -0.56}}, "ground_state": {"method": "r²SCAN+rVV10", "program": "dft", "energy_above_hull_meV_per_atom": 113, "magnetic_order": "none"}, "notes_on_the_results": {"notes": ["Relaxed in a learned potential, the crystal itself gains a little by distorting, which may have lowered this surface energy by up to 0.03 J/m².", "The atoms of so soft a crystal can stay where the learned potential left them, with forces under the limit, so the outer atoms' moves are unsure.", "Another cut of this face gives 0.38 J/m², as the mean of its two sides."]}, "run_times": {"this_property": ["The learned potential PET-OMat, first guess at the structure, which DFT may not use (10 atoms): 8 s on 4 vCPUs (Intel Xeon).", "The learned potential PET-OMat, screening and relaxations of candidate slabs, 4 runs (at most 112 atoms): from 45 s (1 face) to 4.2 min (14 faces) on 16 vCPUs, summing to 7.2 min.", "r²SCAN+rVV10 relaxation in a fixed cell, 6 runs (cell with vacuum): from 62 s (40 atoms, 21 k-points, 5 steps) to 10 min (60 atoms, 15 k-points, 5 steps) on 16 vCPUs, summing to 27 min.", "r²SCAN+rVV10 single point, 10 runs: from 46 s (10 atoms, 920 k-points) to 5.7 min (30 atoms, 56 k-points, cell with vacuum) on 16 vCPUs, summing to 19 min.", "r²SCAN+rVV10 single point (60 atoms, 28 k-points, cell with vacuum): 8 s on one H100 GPU.", "Together these used 14 vCPU-hours and 8 s of an H100.", "These runs were for 6 cuts of its faces together."]}}